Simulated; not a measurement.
{"material": "amorphous Al₀.₉Mg₀.₁O₁.₄₅ on Ge", "family": "amorphous insulators on silicon, germanium and other cubic channels", "design": {"channel": "Ge", "host": "Al", "guest": "Mg", "share": 0.1, "nitrogen": 0}, "what": "one cell of amorphous Al₀.₉Mg₀.₁O₁.₄₅", "formula": "Al46Mg5O74", "method": "Quenched from the melt with the learned potential PET-MAD, which also gave the vibrations, and relaxed with its cell in r²SCAN (our DFT code). The gap with vibrations is from one snapshot, so its difference from the gap at rest is noisy. A gap is at Γ. It passes over one filled level for every 20 anions, and up to as many empty ones that are spread over fewer than ten atoms. Our DFT code is version 0.2.0, and VASP is version 6.6.1, in our patched build r10. PET-MAD gives forces in two ways, as the gradient of its energy and by a quicker direct prediction, which needn't agree with it. This cell was quenched with the gradient, and the glasses in the method's own check against measurements with the direct forces. The optical permittivity is from r²SCAN in VASP.", "check_against_measurements": {"summary": "This method failed its check, against internal photoemission from one group on 12 channels and photoemission from seven groups on silicon. Between channels, a change in the insulator's conduction edge over the channel's valence edge was 0.68 eV off (root mean square), where 0.5 was allowed and predicting no change gives 0.70. A change of insulator was 0.69 eV off for electrons, against 0.64, and 0.87 for holes, against 0.92. Without silica, both were about twice as far off as predicting no change. Against internal photoemission, the conduction edges of insulators other than silica lay 0.5 eV too low on silicon, on average, and 0.5 eV too high on germanium. Barriers for holes were 0.7 eV too high on average, and Al₂O₃'s and HfO₂'s on silicon 0.9 to 2.3 eV too high. Nine of the alloy channels weren't compared, SiGe among them. The channel's gap, which the barrier for electrons subtracts, is unchecked, as are the density, the permittivity and the bonds.", "properties": {}}, "caveats": ["By our own rule, a cell is partly crystallised if its cations' strongest Bragg peak is over half a perfect crystal's. Glassy ones have 0.15 to 0.4 of it, and some lie between.", "The hybrid's gaps of these glasses can miss those of real films by about 2 eV either way. Silica's is 9.9 eV against a measured 8.9 (Afanas'ev and Stesmans, 2000)."], "quench_ps": 14.4, "partly_crystallised": false, "density_g_cm3": 3.221, "optical_permittivity_zz": 2.826, "gap_ev": {"r2scan": 4.702, "hse06": 5.761, "dielectric_dependent_pbe0": 7.566, "dielectric_dependent_pbe0_with_vibrations": 7.161}, "cations": {"Al": {"anions_around": 4.674, "median_bond_angstrom": 1.819}, "Mg": {"anions_around": 4.8, "median_bond_angstrom": 2.032}}, "largest_force_left_ev_angstrom": 0.027, "structure_from_learned_potential": {"lattice_angstrom": [[10.963, 0.0, 0.0], [0.0, 10.963, 0.0], [0.0, 0.0, 10.963]], "sites_fractional": [["O", 0.3674, 0.4607, 0.0358], ["O", 0.7077, 0.8018, 0.4206], ["O", 0.0179, 0.4092, 0.4275], ["O", 0.5341, 0.2941, 0.9657], ["Al", 0.6472, 0.5558, 0.6873], ["O", 0.1976, 0.2281, 0.0245], ["Al", 0.3811, 0.6612, 0.7204], ["O", 0.897, 0.3279, 0.677], ["Al", 0.4398, 0.5468, 0.9198], ["O", 0.5411, 0.6434, 0.7701], ["O", 0.9797, 0.7665, 0.0213], ["O", 0.1739, 0.8143, 0.8373], ["Al", 0.5651, 0.0727, 0.4339], ["O", 0.7425, 0.1823, 0.834], ["Al", 0.1876, 0.3884, 0.4461], ["O", 0.5283, 0.1262, 0.8136], ["Al", 0.9476, 0.063, 0.01], ["Al", 0.2497, 0.5292, 0.1223], ["Al", 0.4934, 0.3005, 0.808], ["Al", 0.4505, 0.5352, 0.4575], ["Al", 0.2621, 0.3777, 0.7397], ["Mg", 0.1839, 0.1232, 0.5385], ["Al", 0.9348, 0.0167, 0.5486], ["Al", 0.971, 0.5743, 0.4346], ["O", 0.3397, 0.6377, 0.1959], ["Al", 0.2899, 0.7862, 0.1951], ["Al", 0.9941, 0.0978, 0.3007], ["O", 0.8666, 0.7991, 0.2329], ["Al", 0.8042, 0.9099, 0.3404], ["O", 0.8528, 0.3666, 0.2152], ["O", 0.3783, 0.8744, 0.3002], ["Al", 0.8407, 0.3166, 0.0626], ["O", 0.1544, 0.6048, 0.0153], ["O", 0.9491, 0.2197, 0.983], ["Mg", 0.5258, 0.6125, 0.1778], ["O", 0.0551, 0.2333, 0.238], ["Al", 0.1643, 0.6529, 0.8525], ["Al", 0.6042, 0.7876, 0.827], ["O", 0.3276, 0.8663, 0.0617], ["O", 0.7275, 0.6998, 0.6179], ["O", 0.3363, 0.6655, 0.8834], ["O", 0.9716, 0.159, 0.4726], ["Al", 0.8566, 0.6357, 0.2254], ["Al", 0.4811, 0.3633, 0.1023], ["O", 0.2571, 0.0768, 0.1707], ["O", 0.9551, 0.9108, 0.4244], ["O", 0.7574, 0.3343, 0.4675], ["O", 0.2491, 0.8213, 0.5073], ["O", 0.8318, 0.5939, 0.0731], ["O", 0.2154, 0.6055, 0.6941], ["O", 0.2521, 0.2559, 0.3849], ["Al", 0.2175, 0.0652, 0.0108], ["Al", 0.906, 0.3053, 0.5142], ["O", 0.5767, 0.5687, 0.9957], ["O", 0.1763, 0.3549, 0.6045], ["O", 0.6419, 0.902, 0.7275], ["O", 0.4026, 0.6475, 0.5644], ["O", 0.0101, 0.007, 0.1532], ["O", 0.3133, 0.0154, 0.8898], ["Al", 0.2989, 0.0159, 0.3103], ["O", 0.4766, 0.3674, 0.4548], ["Al", 0.6862, 0.6424, 0.4569], ["Al", 0.3781, 0.0899, 0.7664], ["Al", 0.861, 0.8269, 0.9248], ["O", 0.0559, 0.008, 0.6527], ["Al", 0.6147, 0.3279, 0.544], ["Mg", 0.0294, 0.4531, 0.7032], ["O", 0.5012, 0.8462, 0.9267], ["Al", 0.9914, 0.5899, 0.0109], ["O", 0.6124, 0.5159, 0.5371], ["O", 0.0003, 0.5996, 0.8395], ["O", 0.5928, 0.1659, 0.5632], ["O", 0.2783, 0.521, 0.4373], ["O", 0.7743, 0.4, 0.942], ["O", 0.54, 0.6514, 0.3688], ["O", 0.5236, 0.9051, 0.5069], ["Mg", 0.6996, 0.3539, 0.2964], ["O", 0.4107, 0.0951, 0.3914], ["Al", 0.0126, 0.4022, 0.2282], ["Al", 0.4247, 0.253, 0.3495], ["Al", 0.6814, 0.8603, 0.579], ["Al", 0.0047, 0.8462, 0.1582], ["O", 0.8098, 0.587, 0.3737], ["O", 0.9283, 0.8207, 0.7732], ["O", 0.5733, 0.0419, 0.0783], ["Al", 0.2323, 0.6545, 0.5289], ["Al", 0.0801, 0.3143, 0.9634], ["O", 0.7783, 0.9929, 0.5653], ["Al", 0.7303, 0.5627, 0.9487], ["O", 0.155, 0.0142, 0.3879], ["O", 0.0021, 0.4264, 0.0508], ["Al", 0.5009, 0.897, 0.0753], ["O", 0.3246, 0.041, 0.6246], ["O", 0.7759, 0.5411, 0.7801], ["O", 0.9994, 0.5702, 0.2553], ["Al", 0.2196, 0.2481, 0.1957], ["Al", 0.5422, 0.8277, 0.337], ["O", 0.3857, 0.2769, 0.1963], ["Al", 0.1123, 0.8467, 0.4118], ["O", 0.4043, 0.4539, 0.7876], ["O", 0.3861, 0.8258, 0.7255], ["Al", 0.0645, 0.9204, 0.7884], ["O", 0.5974, 0.2003, 0.3156], ["O", 0.181, 0.4149, 0.2112], ["Mg", 0.6709, 0.0791, 0.7055], ["O", 0.0865, 0.6868, 0.4552], ["Al", 0.3352, 0.846, 0.8893], ["O", 0.7367, 0.7308, 0.901], ["O", 0.1358, 0.3892, 0.8357], ["O", 0.6223, 0.3678, 0.7142], ["Al", 0.3734, 0.8942, 0.5819], ["O", 0.0779, 0.0176, 0.9233], ["O", 0.6307, 0.974, 0.3147], ["Al", 0.6751, 0.0982, 0.2071], ["Al", 0.884, 0.6608, 0.721], ["O", 0.346, 0.2449, 0.7585], ["O", 0.5631, 0.79, 0.1767], ["O", 0.7289, 0.1991, 0.0891], ["Al", 0.6311, 0.1535, 0.9587], ["O", 0.9431, 0.5745, 0.5981], ["O", 0.8288, 0.0635, 0.2829], ["O", 0.1375, 0.8134, 0.2456], ["O", 0.8269, 0.971, 0.9727], ["O", 0.5741, 0.4411, 0.2062], ["Al", 0.7775, 0.3335, 0.7911]]}, "structure_after_r2scan": {"lattice_angstrom": [[10.891, -0.03, -0.114], [-0.03, 11.031, -0.017], [-0.114, -0.017, 10.928]], "sites_fractional": [["O", 0.3666, 0.4613, 0.0371], ["O", 0.7082, 0.8021, 0.4212], ["O", 0.0174, 0.4086, 0.4276], ["O", 0.5324, 0.2914, 0.9681], ["Al", 0.6461, 0.5579, 0.6866], ["O", 0.1973, 0.2297, 0.0235], ["Al", 0.3796, 0.6637, 0.7201], ["O", 0.8978, 0.3287, 0.6787], ["Al", 0.4389, 0.545, 0.9206], ["O", 0.5403, 0.6432, 0.7698], ["O", 0.9792, 0.7677, 0.0197], ["O", 0.1742, 0.8148, 0.8395], ["Al", 0.5673, 0.0735, 0.4336], ["O", 0.7423, 0.1847, 0.8359], ["Al", 0.1881, 0.3876, 0.4463], ["O", 0.5286, 0.1244, 0.8147], ["Al", 0.945, 0.0647, 0.0068], ["Al", 0.2496, 0.5284, 0.124], ["Al", 0.4938, 0.2987, 0.8086], ["Al", 0.4497, 0.5352, 0.4573], ["Al", 0.2616, 0.3734, 0.7423], ["Mg", 0.1845, 0.1234, 0.5353], ["Al", 0.936, 0.0172, 0.5488], ["Al", 0.9705, 0.573, 0.4335], ["O", 0.3396, 0.6373, 0.199], ["Al", 0.2889, 0.7843, 0.1947], ["Al", 0.9965, 0.0984, 0.2984], ["O", 0.8665, 0.7996, 0.2317], ["Al", 0.8043, 0.9086, 0.3399], ["O", 0.8524, 0.368, 0.2141], ["O", 0.3784, 0.8743, 0.2999], ["Al", 0.8404, 0.3167, 0.0616], ["O", 0.1557, 0.6066, 0.0162], ["O", 0.9484, 0.2208, 0.982], ["Mg", 0.5265, 0.6126, 0.1789], ["O", 0.0539, 0.2343, 0.2368], ["Al", 0.1651, 0.6543, 0.8524], ["Al", 0.6029, 0.7879, 0.8267], ["O", 0.3302, 0.8621, 0.0621], ["O", 0.728, 0.7006, 0.6182], ["O", 0.3374, 0.6646, 0.8832], ["O", 0.9748, 0.1595, 0.4749], ["Al", 0.858, 0.637, 0.2239], ["Al", 0.4794, 0.3621, 0.1034], ["O", 0.2552, 0.0766, 0.1694], ["O", 0.9546, 0.9083, 0.4282], ["O", 0.7581, 0.334, 0.4684], ["O", 0.2496, 0.8215, 0.5055], ["O", 0.8345, 0.5941, 0.0712], ["O", 0.2137, 0.6107, 0.6924], ["O", 0.2516, 0.2552, 0.3861], ["Al", 0.2168, 0.0687, 0.0087], ["Al", 0.9081, 0.3046, 0.5157], ["O", 0.5772, 0.5686, 0.9971], ["O", 0.1762, 0.3566, 0.6049], ["O", 0.6433, 0.9011, 0.7283], ["O", 0.4029, 0.6471, 0.5648], ["O", 0.007, 0.0079, 0.1512], ["O", 0.3132, 0.0153, 0.8911], ["Al", 0.2979, 0.014, 0.3086], ["O", 0.4754, 0.3671, 0.4559], ["Al", 0.6871, 0.6427, 0.4565], ["Al", 0.3773, 0.0879, 0.767], ["Al", 0.8602, 0.8275, 0.9212], ["O", 0.0585, 0.0074, 0.6539], ["Al", 0.6157, 0.3276, 0.5446], ["Mg", 0.03, 0.4567, 0.703], ["O", 0.5032, 0.8465, 0.9281], ["Al", 0.9924, 0.5907, 0.0097], ["O", 0.6142, 0.516, 0.536], ["O", 0.0012, 0.6008, 0.8382], ["O", 0.5948, 0.1663, 0.5637], ["O", 0.2768, 0.5207, 0.4369], ["O", 0.7713, 0.4005, 0.942], ["O", 0.5386, 0.6522, 0.3703], ["O", 0.5242, 0.9036, 0.5071], ["Mg", 0.7006, 0.3547, 0.2965], ["O", 0.4109, 0.0945, 0.3907], ["Al", 0.0128, 0.4031, 0.2279], ["Al", 0.4237, 0.2518, 0.3509], ["Al", 0.6834, 0.8609, 0.5801], ["Al", 0.003, 0.8486, 0.1559], ["O", 0.8089, 0.5889, 0.3708], ["O", 0.9277, 0.8198, 0.7707], ["O", 0.5748, 0.0403, 0.0792], ["Al", 0.2321, 0.6551, 0.5266], ["Al", 0.0789, 0.3162, 0.9629], ["O", 0.7792, 0.994, 0.5672], ["Al", 0.7298, 0.5625, 0.9476], ["O", 0.1525, 0.0145, 0.3841], ["O", 0.0019, 0.4275, 0.0496], ["Al", 0.5025, 0.8956, 0.0775], ["O", 0.326, 0.04, 0.6229], ["O", 0.7761, 0.5411, 0.7795], ["O", 0.0001, 0.5694, 0.2563], ["Al", 0.2182, 0.2481, 0.1959], ["Al", 0.5422, 0.8279, 0.3389], ["O", 0.3846, 0.2767, 0.1972], ["Al", 0.1108, 0.8457, 0.4113], ["O", 0.404, 0.4501, 0.7898], ["O", 0.3861, 0.8266, 0.7262], ["Al", 0.0648, 0.9199, 0.7886], ["O", 0.598, 0.2002, 0.3152], ["O", 0.1817, 0.4146, 0.2122], ["Mg", 0.6722, 0.078, 0.7075], ["O", 0.0849, 0.6871, 0.4542], ["Al", 0.3359, 0.8465, 0.8905], ["O", 0.7365, 0.7294, 0.8999], ["O", 0.1358, 0.39, 0.8362], ["O", 0.6206, 0.3671, 0.714], ["Al", 0.3749, 0.8944, 0.5817], ["O", 0.0762, 0.0188, 0.9225], ["O", 0.6311, 0.9747, 0.3166], ["Al", 0.6764, 0.0983, 0.2087], ["Al", 0.8833, 0.6607, 0.7189], ["O", 0.3443, 0.2414, 0.76], ["O", 0.5652, 0.7894, 0.1792], ["O", 0.7309, 0.1978, 0.0904], ["Al", 0.6311, 0.1519, 0.9596], ["O", 0.9415, 0.5744, 0.5963], ["O", 0.8305, 0.0621, 0.285], ["O", 0.1366, 0.8138, 0.2447], ["O", 0.8248, 0.9711, 0.9661], ["O", 0.5727, 0.4418, 0.2085], ["Al", 0.7776, 0.3341, 0.7913]]}, "run_times": ["r²SCAN and HSE06 on the channel's crystal in our DFT code (8 atoms): 44 s on 16 vCPUs (Intel Xeon).", "melt and quench of the insulator on the channel with PET-MAD, 10 runs (256 atoms): 741 to 1,658 s each on 16 vCPUs (AMD EPYC, Intel Xeon).", "r²SCAN relaxation of the stack in our DFT code, 10 runs (256 atoms): 198 to 446 s each on 16 vCPUs (AMD EPYC, Intel Xeon).", "melt, quench and vibrations of the glass with PET-MAD, on its energy's gradient, 6 runs (125 atoms): 2,507 to 2,859 s each on 4 vCPUs (Intel Xeon).", "r²SCAN relaxation of the glass in our DFT code, 6 runs (125 atoms): 58 to 301 s each on 16 vCPUs (AMD EPYC, Intel Xeon).", "levels of the glass in our DFT code, once with HSE06 and twice with dielectric-dependent PBE0, 6 runs (125 atoms): 125 to 426 s each on 16 vCPUs (AMD EPYC, Intel Xeon)."]}